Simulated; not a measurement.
{"material": "Fm-3m Cu(111) on Fm-3m LaMg₃(111)", "family": "joints between two conductors", "design": {"substrate": "LaMg3", "film": "Cu", "fit": 1}, "method": "One abrupt interface between two stoichiometric slabs in vacuum, at 0 K, with the film strained to the substrate. Indices are on the axes of each space group's standard setting. Each crystal was relaxed beforehand in r²SCAN+rVV10 in VASP. The learned potential PET-MAD ranked its faces and endings, and with D3 chose the arrangement, and but for magnetic metals and some other magnets set the film's thinning and inner displacements and each slab's far face, which DFT holds as they are. r²SCAN+rVV10 in our DFT code (PAW, 480 eV, dipole correction) relaxed up to 6 Å on each side of the interface, and the same atoms of each slab alone, for up to three pairs of endings. The values are those of the pair with the highest work of separation less the cost of its two cuts, which is the potential's less what the bare slabs gain in DFT.", "check_against_measurements": {"summary": "The works were compared with published values for 30 pairs. The 6 pairs of solid elements, whose values rest on estimated surface energies, were 0.27 J/m² off (root mean square), but the 24 of a metal on a carbide, nitride or boride, mostly measured as liquid drops and then raised by 28% (the median by which the solid metals' calculated surface energies exceed their liquids' measured surface tensions), were 1.3 J/m² too high on average, and their differences hardly beat predicting none (1.15 against 1.26 J/m²). The work functions of 41 faces, nearly all of elements, were 0.31 eV off, and 0.11 eV too low on average. Works between other compounds, and the distance, are unchecked. About a fifth of the library was added after this comparison: most of its magnets, ordered alloys and semimetals, every crystal of over 24 atoms, and those with Pr, Nd or a noble gas.", "properties": {"work of separation": {"bar": "missed, with an error in a change of 1.18 J/m², against a bar of 0.45 and 1.44 for predicting no change", "least_change_taken_as_resolved": "1.45 J/m²"}, "contact potential": {"bar": "missed, with an error in a change of 0.41 eV, against a bar of 0.30 and 0.82 for predicting no change", "least_change_taken_as_resolved": "0.45 eV"}}}, "warnings": ["Nothing tests how far the two crystals would react in time, or whether this interface could be grown. Other faces, endings or oxygen contents can give very different values."], "substrate": {"formula": "LaMg3", "space_group": "Fm-3m", "lattice_lengths_A": [7.47, 7.47, 7.47], "face": "(111)", "cells_in_the_ending": 1, "outer_planes_before_relaxing": "Mg, La at 1.1 Å, Mg at 2.2 Å", "on_the_relaxed_bare_face": "each element's outermost atom lies at a depth of 0.0 Å for Mg and 1.0 Å for La", "bare_work_function_eV": 3.73}, "film": {"formula": "Cu", "space_group": "Fm-3m", "lattice_lengths_A": [3.569, 3.569, 3.569], "face": "(111)", "cells_in_the_ending": 1, "outer_planes_before_relaxing": "Cu, Cu at 2.1 Å", "note": "The lattice lengths are the unstrained crystal's, and the bare levels the strained film's.", "bare_work_function_eV": 4.91}, "fit": "13 cells of Cu(111) on 3 of LaMg₃(111), with [3-41] along [1-21], in 72.5 Å² and 114 atoms; the film is strained by +0.5% and +0.5% in the plane and −0.3% along its normal", "values": {"work_of_separation_J_per_m2": 2.4, "shortest_distance_across_A": 2.41, "contact_potential_eV": 1.18}, "standard_errors": {"work_of_separation_J_per_m2": 0.06, "contact_potential_eV": 0.66, "shortest_distance_across_A": 0.1}, "definitions": {"work_of_separation_J_per_m2": "The energy to part the interface into two relaxed slabs, with the film still strained.", "shortest_distance_across_A": "The shortest distance between an atom of the substrate and one of the film.", "contact_potential_eV": "The film's work function less the substrate's, on the bare faces that join.", "standard_errors": "Rough allowances for tied endings, a field in a slab, charge in r²SCAN's bands or a semimetal's gap on the k-mesh. They aren't statistical, and leave out the method's own error."}, "search": ["the learned potential PET-MAD, with D3's dispersion, relaxed 48 placings of 3 pairs of endings, and has a work of separation of 2.56 J/m² for this one", "LaMg₃ ends, before relaxing and in one cell of its face, in Mg, La at 1.1 Å, Mg at 2.2 Å"], "other_endings": ["in the same DFT with LaMg₃ ending in La, Mg at 1.1 Å, Mg at 2.2 Å, which ranks 0.09 J/m² behind: contact potential +2.50 eV and work of separation 2.28 J/m², with a bare work function of 2.41 eV for LaMg₃ and Cu–La nearest across (its joined cell's furthest atom, of Mg, moved 1.64 Å; less sure, for a rearranged joined cell)", "in the same DFT with LaMg₃ ending in Mg, Mg at 1.1 Å, Mg at 2.2 Å, which ranks 0.44 J/m² behind: contact potential +2.09 eV and work of separation 1.94 J/m², with a bare work function of 2.82 eV for LaMg₃ and Cu–Mg nearest across (its joined cell's furthest atom, of Mg, moved 1.23 Å; less sure, for a rearranged joined cell)", "another pair of endings ties with the first, in this ranking or in the potential's alone, so its values could have come first"], "bonding": "shortest distance across 2.41 Å (Cu–Mg, the film's atom first); contacts within 1.17 times their covalent radii and 0.7 Å of both atoms' shortest: Cu–Mg 17.9 per nm² at 2.41–2.97 Å, Cu–La 12.4 per nm² at 2.86–3.58 Å", "structure": {"cell_A": [[0.0, 9.148, 0.0], [-7.923, -4.574, 0.0], [0.0, 0.0, 38.4]], "symbols": "Mg Mg La Mg Mg Mg La Mg Mg Mg La Mg Mg Mg La Mg Mg Mg La Mg Mg Mg La Mg Mg Mg La Mg Mg Mg La Mg Mg Mg La Mg Cu Cu Cu Cu Cu Cu Cu Cu Cu Cu Cu Cu Cu Cu Cu Cu Cu Cu Cu Cu Cu Cu Cu Cu Cu Cu Cu Cu Cu Cu Cu Cu Cu Cu Cu Cu Cu Cu Cu Cu Cu Cu Cu Cu Cu Cu Cu Cu Cu Cu Cu Cu Cu Cu Cu Cu Cu Cu Cu Cu Cu Cu Cu Cu Cu Cu Cu Cu Cu Cu Cu Cu Cu Cu Cu Cu Cu Cu", "substrate_atoms": 36, "positions_from_the_learned_potential_A": [[-5.28, 3.06, 7.62], [-5.28, 0.01, 8.18], [-2.64, 1.53, 9.35], [-5.28, 3.06, 10.58], [-5.28, 0.0, 11.55], [-2.64, 1.52, 12.64], [-5.28, 3.05, 13.72], [-5.29, -0.0, 14.76], [-2.65, 1.5, 15.74], [-5.27, 3.03, 17.11], [-5.38, -0.05, 18.02], [-2.7, 1.44, 18.62], [-7.92, -1.52, 7.62], [-7.92, -4.57, 8.18], [-5.28, -3.04, 9.35], [-7.92, -1.52, 10.58], [-7.92, 4.57, 11.55], [-5.28, -3.05, 12.64], [0.0, 3.05, 13.72], [-7.92, -4.57, 14.77], [-5.26, 6.08, 15.74], [-7.92, -1.56, 16.89], [-7.9, -4.5, 18.04], [-5.19, 6.08, 18.63], [-2.64, -1.52, 7.62], [-2.64, 4.58, 8.18], [-7.92, 1.53, 9.35], [-2.64, -1.52, 10.58], [-2.64, 4.57, 11.55], [-7.92, 1.52, 12.64], [-2.64, 7.62, 13.72], [-2.63, 4.57, 14.76], [-0.0, 6.1, 15.74], [-2.64, 7.61, 17.14], [-2.56, 4.49, 18.01], [-0.03, 6.15, 18.62], [-4.66, 5.46, 30.78], [-5.68, 4.4, 28.76], [-6.09, -3.34, 26.74], [-4.66, 5.44, 24.71], [-5.69, 4.37, 22.67], [-6.28, -3.4, 20.76], [-2.22, 6.16, 30.78], [-3.24, 5.11, 28.76], [-3.65, 6.51, 26.74], [-2.24, 6.16, 24.7], [-3.23, 5.09, 22.62], [-3.59, 6.48, 20.57], [-2.83, 3.7, 30.78], [-3.85, 2.64, 28.76], [-4.26, 4.05, 26.74], [-2.84, 3.7, 24.7], [-3.88, 2.66, 22.67], [-4.31, 4.08, 20.5], [-7.71, 2.29, 30.78], [-0.8, 5.81, 28.76], [-1.22, 7.22, 26.74], [-7.71, 2.31, 24.71], [-0.77, 5.85, 22.71], [-1.22, 7.27, 20.57], [-0.4, 4.4, 30.78], [-1.41, 3.35, 28.76], [-1.83, 4.75, 26.74], [-0.39, 4.42, 24.73], [-1.37, 3.38, 22.73], [-1.67, 4.81, 20.7], [-1.01, 1.94, 30.78], [-2.02, 0.88, 28.76], [-2.44, 2.29, 26.74], [-1.03, 1.94, 24.73], [-2.08, 0.89, 22.71], [-2.37, 2.47, 20.77], [-5.27, 2.99, 30.78], [-6.29, 1.94, 28.76], [-6.7, 3.34, 26.74], [-5.28, 2.99, 24.71], [-6.27, 1.94, 22.67], [-6.7, 3.27, 20.52], [-5.88, 0.53, 30.78], [-6.9, -0.52, 28.76], [-7.31, 0.88, 26.74], [-5.88, 0.53, 24.7], [-6.89, -0.58, 22.73], [-7.18, 0.73, 20.75], [-6.49, -1.93, 30.78], [-7.51, -2.99, 28.76], [-7.92, -1.58, 26.74], [-6.49, -1.95, 24.73], [-7.56, -2.96, 22.73], [-7.92, -1.58, 19.7], [-7.1, 4.75, 30.78], [-0.19, 8.27, 28.76], [-0.61, 0.53, 26.74], [-7.11, 4.75, 24.7], [-0.19, 8.29, 22.62], [-0.74, 0.63, 20.71], [-3.44, 1.24, 30.78], [-4.46, 0.18, 28.76], [-4.87, 1.59, 26.74], [-3.47, 1.23, 24.71], [-4.48, 0.17, 22.62], [-4.81, 1.61, 20.54], [-4.05, -1.23, 30.78], [-5.07, -2.28, 28.76], [-5.48, -0.88, 26.74], [-4.05, -1.22, 24.7], [-5.06, -2.34, 22.71], [-5.51, -1.05, 20.69], [-1.62, -0.52, 30.78], [-2.63, 7.57, 28.76], [-3.04, -0.17, 26.74], [-1.62, -0.53, 24.7], [-2.64, 7.57, 22.64], [-3.09, -0.21, 20.54]], "relaxed_positions_A": [[-5.28, 3.06, 7.62], [-5.28, 0.01, 8.18], [-2.64, 1.53, 9.35], [-5.28, 3.06, 10.58], [-5.28, 0.0, 11.55], [-2.64, 1.52, 12.64], [-5.28, 3.05, 13.72], [-5.29, -0.0, 14.8], [-2.65, 1.51, 15.75], [-5.3, 3.05, 16.94], [-5.39, 0.04, 18.05], [-2.65, 1.43, 18.69], [-7.92, -1.52, 7.62], [-7.92, -4.57, 8.18], [-5.28, -3.04, 9.35], [-7.92, -1.52, 10.58], [-7.92, 4.57, 11.55], [-5.28, -3.05, 12.64], [0.0, 3.05, 13.72], [-7.92, -4.57, 14.79], [-5.28, 6.11, 15.75], [-7.94, -1.52, 16.95], [-7.88, -4.53, 18.05], [-5.23, 6.17, 18.69], [-2.64, -1.52, 7.62], [-2.64, 4.58, 8.18], [-7.92, 1.53, 9.35], [-2.64, -1.52, 10.58], [-2.64, 4.57, 11.55], [-7.92, 1.52, 12.64], [-2.64, 7.62, 13.72], [-2.64, 4.57, 14.79], [-0.02, 6.1, 15.75], [-2.67, 7.64, 17.03], [-2.66, 4.5, 18.04], [-0.12, 6.13, 18.7], [-4.69, 5.44, 30.9], [-5.7, 4.38, 28.88], [-6.12, -3.36, 26.85], [-4.67, 5.43, 24.8], [-5.68, 4.38, 22.76], [-6.23, -3.35, 20.86], [-2.25, 6.14, 30.9], [-3.27, 5.09, 28.88], [-3.68, 6.49, 26.85], [-2.25, 6.14, 24.79], [-3.23, 5.09, 22.71], [-3.6, 6.52, 20.66], [-2.86, 3.68, 30.9], [-3.88, 2.62, 28.88], [-4.29, 4.03, 26.85], [-2.85, 3.69, 24.8], [-3.86, 2.65, 22.76], [-4.31, 4.1, 20.61], [-7.74, 2.27, 30.9], [-0.83, 5.79, 28.88], [-1.24, 7.2, 26.85], [-7.72, 2.29, 24.81], [-0.78, 5.83, 22.79], [-1.22, 7.29, 20.69], [-0.42, 4.38, 30.9], [-1.44, 3.33, 28.88], [-1.85, 4.73, 26.85], [-0.41, 4.4, 24.82], [-1.37, 3.37, 22.8], [-1.71, 4.82, 20.75], [-1.03, 1.92, 30.9], [-2.05, 0.86, 28.88], [-2.46, 2.27, 26.85], [-1.04, 1.92, 24.82], [-2.06, 0.88, 22.78], [-2.38, 2.46, 20.85], [-5.3, 2.97, 30.9], [-6.31, 1.92, 28.88], [-6.73, 3.33, 26.85], [-5.29, 2.98, 24.81], [-6.26, 1.94, 22.76], [-6.7, 3.31, 20.61], [-5.91, 0.51, 30.9], [-6.92, -0.54, 28.88], [-7.34, 0.86, 26.85], [-5.9, 0.51, 24.79], [-6.9, -0.59, 22.79], [-7.2, 0.8, 20.84], [-6.52, -1.95, 30.9], [-7.53, -3.01, 28.88], [-7.95, -1.6, 26.85], [-6.5, -1.96, 24.82], [-7.55, -2.97, 22.81], [-7.91, -1.56, 19.89], [-7.13, 4.73, 30.9], [-0.22, 8.25, 28.88], [-0.63, 0.51, 26.85], [-7.12, 4.73, 24.8], [-0.18, 8.28, 22.72], [-0.69, 0.62, 20.76], [-3.47, 1.22, 30.9], [-4.49, 0.16, 28.88], [-4.9, 1.57, 26.85], [-3.48, 1.22, 24.8], [-4.47, 0.17, 22.72], [-4.81, 1.64, 20.63], [-4.08, -1.25, 30.9], [-5.1, -2.3, 28.88], [-5.51, -0.9, 26.85], [-4.07, -1.23, 24.8], [-5.05, -2.32, 22.79], [-5.49, -0.97, 20.75], [-1.64, -0.54, 30.9], [-2.66, 7.55, 28.88], [-3.07, -0.19, 26.85], [-1.63, -0.54, 24.79], [-2.63, 7.56, 22.75], [-3.07, -0.18, 20.66]], "largest_force_eV_per_A": 0.023}, "run_times": ["structure search with the learned potential PET-MAD and D3 (114 atoms): 248 s on 16 vCPUs (AMD EPYC).", "r²SCAN+rVV10 relaxation of a slab in our DFT code, 7 runs (36 to 114 atoms): 52 to 343 s each on 16 vCPUs (Intel Xeon).", "r²SCAN+rVV10 single point of a slab in our DFT code, 7 runs (36 to 114 atoms): 63 to 784 s each on 16 vCPUs (Intel Xeon)."]}